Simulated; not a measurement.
{"material": "HfO2, as a (001) film at -3% biaxial strain", "series": ["Fluorite oxides, in a cell of 32 formula units, as a (001) film at -3% strain: the host changes", "HfO2, in a cell of 32 formula units, as a (001) film: the strain changes", "HfO2, in a cell of 32 formula units, as a film at -3% strain: the film's plane changes"], "method": "Plane-wave PAW DFT in our DFT code, with static nuclei, in a neutral periodic cell of 32 formula units, Hf32O64. Structures were searched with the learned potential PET-MAD, which also proposed the steps, and relaxed on r²SCAN+rVV10's forces at the k-point (¼, ¼, ¼). Values in r²SCAN, PBEsol and LDA are each relaxed again in that functional, on its own lattice, and HSE06's are single points on the r²SCAN+rVV10 structures. Energies, gaps and charges are taken on four k-points that include Γ, after a search for lower electronic states, which also tries spin in the main method, and in the others if the gap is narrow. A gap is between the last filled and the first empty level there, a defect's included. The smooth cutoff is centred at 570 eV, or 510 eV in HSE06. The film is a bulk cell with no surfaces, whose plane is held at this strain from the same composition's stress-free polar phase (positive is tensile). It can stretch and shear out of that plane. The polar phase's long axis is a, its polar and spacer layers alternate along b, and its polar axis is c. Space groups are those of the pure oxides. The starting state was tested for a plateau by relaxing its atoms further, towards 0.001 eV/Å, and then its cell if they moved, and any fall of over 0.5 meV per formula unit was kept. The reversed states and any minimum on a route weren't tested so. The RPA (with screening to 400 eV) is a single point on r²SCAN's orbitals, with the r²SCAN+rVV10 structures folded back to their small cells (4×4×4 k-points for 12 atoms). Coordinations are Hoppe's effective ones, with their weighted bond lengths. Uniform reversal is a climbing elastic band on which the rows of anions along c are held in step, as is the ions' net shift along a and b. The atoms are otherwise free. A barrier is its top over the starting state. That top wasn't tested for a second unstable direction, so a lower way may lie beside it. The polarisation is half the charge that a reversal moves along c, by Berry phases. Those phases, and the images' and the reversed state's energies, are at (¼, ¼, ¼). The steepest slope is the field along c at which the band's own path would run downhill throughout. Nothing is relaxed in a field, so it only estimates the intrinsic coercive field. Real films switch by nuclei and moving walls, at lower fields. The free path holds no atoms, and its barrier depends on the cell's size. It was searched with PET-MAD, on which its way between the saddles rests. The other methods have only the saddle that is highest in the main one.", "known_errors": ["The checks against measurements give mean differences, for r²SCAN+rVV10 unless another method is named. Our marks were set beforehand. A value's is in brackets, and changes between compositions or stresses have to be within 50% of their size, with 80% going the right way.", "The polarisation by the tetragonal route, against spontaneous ones inferred from Y-doped HfO2 films: 12% off on 3 values (mark 20%). This met our marks.", "That polarisation, against √3 times the remanent one of (111) HfO2 films with Ce, Y or Zr: 2.1 times as large on 5 values (mark 20%); the changes are 46% off; 2 of 2 go the right way. This missed our marks. A remanent value counts only the part of a film that is polar and switches.", "The steepest slope of a uniform reversal's energy against its polarisation, on the route where it's least, against the coercive fields along c of (111) HfO2 films with Ce, Y or Zr: 7.7 times as large on 5 values (mark 50%). This missed our marks. Films switch by nuclei and moving walls.", "Barriers have no measured values. Other dopants weren't checked, nor the effects of vacancies or strain.", "VASP's r²SCAN+rVV10 differs by 4% on 22 barriers (of 74 meV per formula unit on average).", "In undoped crystals, on 24 barriers (of 106 meV per formula unit on average), the differences from the RPA are 5% for r²SCAN+rVV10, 7% for r²SCAN, 5% for PBEsol, 9% for LDA and 12% for HSE06.", "The free path is searched twice, the second time harder, and the lower sound one is kept. ", "Our DFT code warns that the Berry phases' mesh is coarse, but 2×2×4 k-points changed 15 polarisations by 0.3% at most.", "Another quasi-random arrangement of the dopants changed 48 uniform barriers by 11% on average, and 37 meV per formula unit at most."], "doubts": ["Some of these results are doubtful; see the notes after them."], "starting_state": {"r²SCAN+rVV10": {"a_b_c_A": [5.074, 4.868, 5.147], "volume_per_cation_site_A3": 31.78, "by_element": {"Hf": {"coordination": 6.8, "bond_A": 2.107, "bader_charge_e": 2.72}, "O": {"coordination": 3.4, "bond_A": 2.104, "bader_charge_e": -1.36}}, "mean_anion_shifts_from_fluorite_A": {"tetragonal_along_a": 0.336, "polar_along_c": 0.308, "antipolar_along_c": 0.31}, "mean_stress_in_the_plane_GPa": -16.5}, "gap_eV": {"r²SCAN+rVV10": 4.89, "HSE06": 6.06}}, "uniform_reversal": {"by the tetragonal structure": {"motion": "The threefold oxygens go back through their fluorite sites, and the same layers end polar.", "barrier_meV_per_formula_unit": {"r²SCAN+rVV10": 93.1, "r²SCAN": 92.5, "PBEsol": 84.5, "LDA": 81.2, "HSE06": 82.9, "RPA@r²SCAN": 85.5}, "polarisation_uC_per_cm2": {"r²SCAN+rVV10": 63.7, "r²SCAN": 62.0, "PBEsol": 63.6, "LDA": 65.1}, "steepest_slope_as_a_field_there_and_back_MV_per_cm": {"r²SCAN+rVV10": [22.3, 21.8], "r²SCAN": [22.3, 21.7], "PBEsol": [20.5, 20.0], "LDA": [20.8, 20.6]}, "reversed_state's_energy_meV_per_formula_unit": {"r²SCAN+rVV10": 0.0, "r²SCAN": 0.0, "PBEsol": 0.0, "LDA": 0.0}, "r²SCAN+rVV10": {"tetragonal_minimum": "yes", "anions'_mean_travel_against_the_cations_A": 0.616, "effective_charge_of_an_anion_over_that_travel_e": -2.05, "images": {"charge_switched_uC_per_cm2": [0.0, 7.8, 15.3, 23.7, 35.0, 46.0, 63.7, 81.5, 92.4, 103.7, 112.1, 119.8, 127.4], "energy_meV_per_formula_unit": [0.0, 12.7, 43.7, 76.3, 93.1, 85.3, 73.0, 85.2, 93.1, 76.5, 44.0, 12.9, 0.0], "largest_force_left_eV_per_A": 0.04}}, "top": {"r²SCAN+rVV10": {"a_b_c_A": [5.074, 4.868, 5.143], "volume_per_cation_site_A3": 31.76, "by_element": {"Hf": {"coordination": 6.6, "bond_A": 2.107, "bader_charge_e": 2.73}, "O": {"coordination": 3.3, "bond_A": 2.106, "bader_charge_e": -1.37}}, "mean_anion_shifts_from_fluorite_A": {"tetragonal_along_a": 0.26, "polar_along_c": -0.125, "antipolar_along_c": -0.082}, "mean_stress_in_the_plane_GPa": -17.3}, "gap_eV": {"r²SCAN+rVV10": 5.06, "HSE06": 6.24}}}, "with the layers changing roles": {"motion": "The spacer layers turn polar as the polar ones turn into spacers. Halfway is the Pbcn structure, or the tetragonal one where the antipolar shift vanishes.", "barrier_meV_per_formula_unit": {"r²SCAN+rVV10": 93.1, "r²SCAN": 92.5, "PBEsol": 84.5, "LDA": 81.2, "HSE06": 83.0, "RPA@r²SCAN": 85.6}, "polarisation_uC_per_cm2": {"r²SCAN+rVV10": 63.7, "r²SCAN": 62.0, "PBEsol": 63.6, "LDA": 65.1}, "steepest_slope_as_a_field_there_and_back_MV_per_cm": {"r²SCAN+rVV10": [22.3, 22.4], "r²SCAN": [21.8, 22.1], "PBEsol": [20.5, 21.3], "LDA": [20.6, 20.6]}, "reversed_state's_energy_meV_per_formula_unit": {"r²SCAN+rVV10": 0.0, "r²SCAN": 0.0, "PBEsol": 0.0, "LDA": 0.0}, "antipolar_shift_near_halfway_A": {"r²SCAN+rVV10": 0.01, "r²SCAN": 0.01, "PBEsol": 0.0, "LDA": 0.01}, "r²SCAN+rVV10": {"anions'_mean_travel_against_the_cations_A": 0.616, "effective_charge_of_an_anion_over_that_travel_e": -2.05, "images": {"charge_switched_uC_per_cm2": [0.0, 9.1, 16.7, 26.5, 35.1, 47.8, 59.8, 71.2, 81.0, 92.0, 105.9, 117.7, 127.4], "energy_meV_per_formula_unit": [0.0, 17.0, 49.8, 83.8, 93.1, 82.8, 73.5, 75.0, 84.4, 93.1, 69.4, 19.8, 0.0], "largest_force_left_eV_per_A": 0.04}}, "top": {"r²SCAN+rVV10": {"a_b_c_A": [5.074, 4.868, 5.143], "volume_per_cation_site_A3": 31.76, "by_element": {"Hf": {"coordination": 6.6, "bond_A": 2.107, "bader_charge_e": 2.73}, "O": {"coordination": 3.3, "bond_A": 2.106, "bader_charge_e": -1.37}}, "mean_anion_shifts_from_fluorite_A": {"tetragonal_along_a": 0.261, "polar_along_c": 0.125, "antipolar_along_c": 0.082}, "mean_stress_in_the_plane_GPa": -17.4}, "gap_eV": {"r²SCAN+rVV10": 5.06, "HSE06": 6.25}}}, "across the cation planes": {"motion": "The threefold oxygens go on through a plane of cations, by the Pbcm structure. That moves charge the opposite way to the other two routes.", "barrier_meV_per_formula_unit": {"r²SCAN+rVV10": 155.3, "r²SCAN": 162.3, "PBEsol": 158.9, "HSE06": 175.1, "RPA@r²SCAN": 174.9}, "polarisation_uC_per_cm2": {"r²SCAN+rVV10": 66.0, "r²SCAN": 67.0, "PBEsol": 66.3, "LDA": 67.0}, "steepest_slope_as_a_field_there_and_back_MV_per_cm": {"r²SCAN+rVV10": [17.5, 17.5], "r²SCAN": [17.8, 17.9], "PBEsol": [18.1, 18.0]}, "reversed_state's_energy_meV_per_formula_unit": {"r²SCAN+rVV10": 0.0, "r²SCAN": 0.0, "PBEsol": 0.0, "LDA": 0.0}, "no_field": "In LDA the band takes another way, or is too irregular for one.", "r²SCAN+rVV10": {"anions'_mean_travel_against_the_cations_A": 0.671, "effective_charge_of_an_anion_over_that_travel_e": -1.95, "images": {"charge_switched_uC_per_cm2": [0.0, 8.6, 20.8, 35.5, 50.6, 66.0, 81.5, 96.6, 111.3, 123.5, 132.1], "energy_meV_per_formula_unit": [0.0, 12.3, 48.9, 99.1, 139.7, 155.2, 139.4, 98.4, 48.3, 12.0, 0.0], "largest_force_left_eV_per_A": 0.04}}, "top": {"r²SCAN+rVV10": {"a_b_c_A": [5.074, 4.868, 5.12], "volume_per_cation_site_A3": 31.62, "by_element": {"Hf": {"coordination": 5.9, "bond_A": 2.077, "bader_charge_e": 2.71}, "O": {"coordination": 3.0, "bond_A": 2.064, "bader_charge_e": -1.35}}, "mean_anion_shifts_from_fluorite_A": {"tetragonal_along_a": 0.371, "polar_along_c": 0.64, "antipolar_along_c": 0.64}, "mean_stress_in_the_plane_GPa": -13.6}, "gap_eV": {"r²SCAN+rVV10": 4.53, "HSE06": 5.62}}}}, "easiest_uniform_route": {"r²SCAN+rVV10": "by the tetragonal structure or with the layers changing roles (within 2 meV)", "r²SCAN": "by the tetragonal structure or with the layers changing roles (within 2 meV)", "PBEsol": "by the tetragonal structure or with the layers changing roles (within 2 meV)", "HSE06": "by the tetragonal structure or with the layers changing roles (within 2 meV)", "RPA@r²SCAN": "by the tetragonal structure or with the layers changing roles (within 2 meV)"}, "lowest_free_path_found": {"search": "PET-MAD relaxed 14 paths, towards 3 reversed states. The one that was kept, by its r²SCAN+rVV10 top, began as the route across the cation planes, taken by single rows of oxygen. It has 4 high summits in PET-MAD, of which r²SCAN+rVV10 refined 2.", "barrier_meV_per_formula_unit": {"r²SCAN+rVV10": 29.8, "r²SCAN": 30.5, "PBEsol": 29.2, "LDA": 31.2, "HSE06": 32.4}, "PET-MAD": {"deepest_well_on_the_way_under_both_polar_states_meV_per_formula_unit": 59}, "r²SCAN+rVV10": {"barrier_eV_per_cell": 0.95, "barrier_over_the_lowest_uniform_one": 0.32, "rows_of_oxygen_at_the_top": {"under a fifth of the way": 7, "on their way": 1, "over four fifths of the way": 0}}, "top": {"r²SCAN+rVV10": {"a_b_c_A": [5.074, 4.868, 5.156], "angles_deg": [88.9, 90.0, 90.0], "volume_per_cation_site_A3": 31.83, "by_element": {"Hf": {"coordination": 6.7, "bond_A": 2.103, "bader_charge_e": 2.72}, "O": {"coordination": 3.4, "bond_A": 2.099, "bader_charge_e": -1.36}}, "mean_anion_shifts_from_fluorite_A": {"tetragonal_along_a": 0.34, "polar_along_c": 0.369, "antipolar_along_c": 0.374}, "mean_stress_in_the_plane_GPa": -15.5}, "gap_eV": {"r²SCAN+rVV10": 4.93, "HSE06": 6.1}}}, "changes": {"from": "HfO2, as a (001) film at 0% biaxial strain", "the barrier to uniform reversal by the tetragonal structure, in meV per formula unit": {"r²SCAN+rVV10": 4.5, "r²SCAN": 5.4, "PBEsol": 1.6, "LDA": -2.0, "HSE06": -0.4, "RPA@r²SCAN": -2.7, "methods_agree_on_the_sign": "no"}, "the barrier to uniform reversal with the layers changing roles, in meV per formula unit": {"r²SCAN+rVV10": 4.5, "r²SCAN": 5.4, "PBEsol": 1.6, "LDA": -2.0, "HSE06": -0.2, "RPA@r²SCAN": -2.8, "methods_agree_on_the_sign": "no"}, "the barrier to uniform reversal across the cation planes, in meV per formula unit": {"r²SCAN+rVV10": -14.6, "r²SCAN": -22.0, "PBEsol": -13.7, "HSE06": -26.9, "RPA@r²SCAN": -6.6, "methods_agree_on_the_sign": "yes among these, but there is no value in LDA"}, "the barrier on the lowest free path found, in meV per formula unit": {"r²SCAN+rVV10": -8.4, "r²SCAN": -8.0, "PBEsol": -5.6, "LDA": -5.8, "HSE06": -8.3, "methods_agree_on_the_sign": "yes"}, "the polarisation that reverses by the tetragonal structure, in μC/cm²": {"r²SCAN+rVV10": 9.7, "r²SCAN": 9.9, "PBEsol": 9.2, "LDA": 8.3, "methods_agree_on_the_sign": "yes"}, "the polarisation that reverses across the cation planes, in μC/cm²": {"r²SCAN+rVV10": -2.1, "r²SCAN": -2.3, "PBEsol": -1.4, "LDA": -0.4, "methods_agree_on_the_sign": "yes"}}, "r²SCAN+rVV10_structure_at_the_top_by_the_tetragonal_structure": {"cell_A": [[10.148, 0.0, 0.0], [0.0, 9.736, 0.0], [-0.002, -0.005, 10.287]], "fractional_positions": {"Hf": "0.9934 0.0031 0.0280; 0.9934 0.0031 0.5280; 0.0066 0.2469 0.2781; 0.0066 0.2469 0.7781; 0.9934 0.5031 0.0280; 0.9934 0.5031 0.5280; 0.0066 0.7469 0.2781; 0.0066 0.7469 0.7781; 0.2565 0.0030 0.2780; 0.2565 0.0030 0.7780; 0.2434 0.2469 0.0281; 0.2434 0.2469 0.5281; 0.2565 0.5030 0.2780; 0.2565 0.5030 0.7780; 0.2434 0.7469 0.0281; 0.2434 0.7469 0.5281; 0.4934 0.0031 0.0280; 0.4934 0.0031 0.5280; 0.5065 0.2469 0.2781; 0.5065 0.2469 0.7781; 0.4935 0.5031 0.0280; 0.4935 0.5031 0.5280; 0.5065 0.7469 0.2780; 0.5065 0.7469 0.7780; 0.7565 0.0030 0.2780; 0.7565 0.0030 0.7780; 0.7434 0.2469 0.0281; 0.7434 0.2469 0.5281; 0.7565 0.5030 0.2780; 0.7565 0.5030 0.7780; 0.7434 0.7469 0.0281; 0.7434 0.7469 0.5281", "O": "0.1435 0.1154 0.1488; 0.1065 0.1153 0.3988; 0.1435 0.1154 0.6488; 0.1065 0.1153 0.8988; 0.0921 0.3617 0.1330; 0.1579 0.3617 0.3830; 0.0921 0.3617 0.6330; 0.1579 0.3617 0.8830; 0.1435 0.6154 0.1488; 0.1065 0.6153 0.3988; 0.1435 0.6154 0.6488; 0.1065 0.6153 0.8988; 0.0921 0.8617 0.1330; 0.1579 0.8617 0.3830; 0.0921 0.8617 0.6330; 0.1579 0.8617 0.8830; 0.3935 0.1346 0.1489; 0.3565 0.1346 0.3989; 0.3935 0.1346 0.6489; 0.3565 0.1346 0.8989; 0.3422 0.3883 0.1329; 0.4078 0.3883 0.3829; 0.3422 0.3883 0.6329; 0.4078 0.3883 0.8829; 0.3935 0.6346 0.1489; 0.3565 0.6346 0.3989; 0.3935 0.6346 0.6489; 0.3565 0.6346 0.8989; 0.3422 0.8883 0.1329; 0.4078 0.8883 0.3829; 0.3422 0.8883 0.6329; 0.4078 0.8883 0.8829; 0.6435 0.1154 0.1488; 0.6065 0.1153 0.3988; 0.6435 0.1154 0.6488; 0.6065 0.1153 0.8988; 0.5921 0.3617 0.1330; 0.6579 0.3617 0.3830; 0.5921 0.3617 0.6330; 0.6579 0.3617 0.8830; 0.6435 0.6154 0.1488; 0.6065 0.6153 0.3988; 0.6435 0.6154 0.6488; 0.6065 0.6153 0.8988; 0.5921 0.8617 0.1330; 0.6579 0.8617 0.3830; 0.5921 0.8617 0.6330; 0.6579 0.8617 0.8830; 0.8935 0.1346 0.1489; 0.8565 0.1346 0.3989; 0.8935 0.1346 0.6489; 0.8565 0.1346 0.8989; 0.8422 0.3883 0.1329; 0.9078 0.3883 0.3829; 0.8422 0.3883 0.6329; 0.9078 0.3883 0.8829; 0.8935 0.6346 0.1489; 0.8565 0.6346 0.3989; 0.8935 0.6346 0.6489; 0.8565 0.6346 0.8989; 0.8422 0.8883 0.1329; 0.9078 0.8883 0.3829; 0.8422 0.8883 0.6329; 0.9078 0.8883 0.8829"}}, "notes_on_the_results": {"doubts": ["In LDA the band across the cation planes settled on another way than in r²SCAN+rVV10, so its top (123.8 meV per formula unit) isn't counted as this route's barrier.", "In PET-MAD the free path passes through a structure 59 meV per formula unit below both polar states. The barrier that is given counts from the start, and the climb out of that structure is larger."]}, "run_times": ["tighter r²SCAN+rVV10 relaxations of the phases in our DFT code, 7 runs (96 atoms): 50 to 123 s each on 8 vCPUs (AMD EPYC, Intel Xeon).", "one route's r²SCAN+rVV10 relaxations and elastic bands in our DFT code, with starts and steps from PET-MAD, 3 runs (96 atoms): 785 to 1,081 s each on 4 vCPUs (AMD EPYC).", "a search for paths with PET-MAD, and its r²SCAN+rVV10 saddles in our DFT code (96 atoms): 642 s on 8 vCPUs (AMD EPYC).", "a search for paths with PET-MAD, and its r²SCAN+rVV10 saddles in our DFT code (96 atoms): 903 s on 16 vCPUs (AMD EPYC).", "r²SCAN+rVV10 single points in our DFT code, with a search for lower electronic states and Bader charges (96 atoms): 1,465 s on 8 vCPUs (AMD EPYC).", "the phases, bands and saddle relaxed again in r²SCAN, in our DFT code, with steps from PET-MAD (96 atoms): 2,562 s on 4 vCPUs (AMD EPYC).", "tighter r²SCAN relaxations of the phases in our DFT code (96 atoms): 358 s on 8 vCPUs (AMD EPYC).", "r²SCAN single points in our DFT code, with a search for lower electronic states (96 atoms): 681 s on 8 vCPUs (AMD EPYC).", "the phases, bands and saddle relaxed again in PBEsol, in our DFT code, with steps from PET-MAD (96 atoms): 1,556 s on 4 vCPUs (AMD EPYC).", "tighter PBEsol relaxations of the phases in our DFT code (96 atoms): 194 s on 8 vCPUs (AMD EPYC).", "PBEsol single points in our DFT code, with a search for lower electronic states (96 atoms): 187 s on 8 vCPUs (AMD EPYC).", "the phases, bands and saddle relaxed again in LDA, in our DFT code, with steps from PET-MAD (96 atoms): 2,933 s on 4 vCPUs (AMD EPYC).", "tighter LDA relaxations of the phases in our DFT code (96 atoms): 171 s on 8 vCPUs (AMD EPYC).", "LDA single points in our DFT code, with a search for lower electronic states (96 atoms): 140 s on 8 vCPUs (AMD EPYC).", "HSE06 single points in our DFT code, with a search for lower electronic states (96 atoms): 89 s on one H200.", "single point with r²SCAN, then the RPA, in our DFT code (12 atoms): 19 s on one H100.", "single point with r²SCAN, then the RPA, in our DFT code, 7 runs (12 atoms): 16 to 22 s each on one H200.", "r²SCAN+rVV10 single points in our DFT code, with a search for lower electronic states and Berry phases (96 atoms): 1,995 s on 8 vCPUs (AMD EPYC).", "r²SCAN single points in our DFT code, with a search for lower electronic states and Berry phases (96 atoms): 1,531 s on 8 vCPUs (AMD EPYC).", "PBEsol single points in our DFT code, with a search for lower electronic states and Berry phases (96 atoms): 408 s on 8 vCPUs (AMD EPYC).", "LDA single points in our DFT code, with a search for lower electronic states and Berry phases (96 atoms): 408 s on 8 vCPUs (AMD EPYC)."]}